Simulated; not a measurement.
{"formula": "MgAg2In", "space_group": "Fm-3m", "property": "dilute substitutional solute", "of": {"solute": "Cu"}, "method": {"name": "r²SCAN supercell, relaxed in a fixed cell and corrected for its strain", "program": "dft", "known_error": "In pure non-magnetic metals, plain r²SCAN missed 22 measured heats of solution by 0.13 eV on average and up to 0.5, 32 changes of volume by 0.6 Å³ and up to 3.8, with transition metals' the worst, and 18 bindings with a vacancy by 0.07 eV and up to 0.2, and all three heats at saturation were 0.3 to 0.7 eV too high; no compound was checked."}, "notes": ["One atom of Cu took the place of one of Ag or In or Mg in a supercell of 48 atoms that repeats every 9.5 Å, and the atoms were relaxed in the fixed cell. Each of three unlike sites was calculated."], "structure": {"cell": {"a": 6.69}, "sites": [["Mg", "4a", 0, 0, 0], ["Ag", "8c", 0.25, 0.25, 0.25], ["In", "4b", 0.5, 0.5, 0.5]], "relaxed_in": "r²SCAN", "starting_structure": "a calculated one from the Materials Project"}, "values": {"replaces": "Ag", "heat_of_solution_from_its_element_eV": 0.09, "chemical_potential_of_the_replaced_atom_for_that_heat_from_its_element_eV": -0.16, "replaces_at_saturation": "In", "heat_of_solution_at_saturation_eV": 0.21, "change_of_volume_Å3_per_solute_atom": -5.9}, "ground_state": {"method": "r²SCAN", "program": "dft", "energy_above_hull_meV_per_atom": 0, "magnetic_order": "none"}, "notes_on_the_results": {"notes": ["Its heat of solution on Ag is 0.09 eV, counted from fcc Cu (space group Fm-3m). That is for the growth of the host that favours the solute most, with a chemical potential, counted from the element at 0 K, of −0.16 eV for Ag, in equilibrium with solid MgAgIn from Alexandria. The heat would be 0.16 eV on In and 0.40 eV on Mg, in the growth that favours each. So those differences needn't be site preferences. The Cu prefers the site of Ag to that of In by 0.20 eV where the host is grown poorest in Ag, the site of In to that of Ag by 0.04 eV where it is poorest in In, and the site of Ag to that of In by 0.03 eV where it is poorest in Mg. At saturation the heat on In is 0.21 eV, with chemical potentials, counted from the elements at 0 K, of −0.05 eV for Cu and −0.15 eV for In, in equilibrium with solid Mg₃Ag₇In₂ from Alexandria, solid Mg₂Ag₃In (structure by analogy) and solid MgCu₄In from the Materials Project. That heat depends on how stable solid Mg₃Ag₇In₂ and solid Mg₂Ag₃In really are, for which only a predicted structure was used. The higher the heat at saturation, the less dissolves.", "With the Cu on Ag, relaxing moves the nearest atoms: 4 Mg by 0.06 Å inwards; 4 In by 0.09 Å inwards; 6 Ag by 0.03 Å outwards. The Cu stays on the site, and as nearest neighbours has 4 In at 2.81 Å, 4 Mg at 2.84 Å and 6 Ag at 3.37 Å. By the cell's stress and the host's bulk modulus, each atom of Cu would shrink the crystal by 5.9 Å³, or 31% of a mean atom's volume. The Cu has next to no moment.", "On In the Cu would change the volume by −10.3 Å³, and has 8 Ag at 2.72 Å and 6 Mg at 3.35 Å. On Mg it would change the volume by −5.9 Å³, and has 8 Ag at 2.75 Å and 6 In at 3.39 Å.", "No site between the atoms was calculated. Each cell was relaxed again after the Cu had been pushed 0.3 Å off its place, so that no symmetry could hold it. That gained no more than 0.02 eV. A lower form may still have been missed. Zero-point motion and the entropy of vibrations are left out."]}, "run_times": {"this_property": ["Choice of a supercell: 2 s on 16 vCPUs (AMD EPYC).", "r²SCAN single point, 3 runs (4 atoms, 12×12×12 k-mesh): 7 s each on 4 vCPUs (AMD EPYC), summing to 21 s.", "r²SCAN single point, 6 runs (48 atoms): from 27 s (18 k-points, spin-polarised) to 2.1 min (144 k-points) on 16 vCPUs (AMD EPYC), summing to 6.4 min.", "r²SCAN relaxation in a fixed cell, 9 runs (48 atoms, 18 k-points): from 22 s (4 steps) to 64 s (6 steps) on 16 vCPUs (AMD EPYC), summing to 6.3 min.", "Together these used 3.4 vCPU-hours.", "Its runs, timed or not, include those on the perfect crystal, but not any shared ones behind its elements' energies and its competing phases."]}}